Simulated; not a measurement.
{"subject": "Segregation of S in place of Si to the (103)[010] symmetric tilt boundary of WSi2 (C11b)", "series": ["Guests in place of Si at the (103)[010] symmetric tilt boundary of WSi2 (C11b), in which the guest changes", "S in place of Si at the grain boundaries of WSi2 (C11b), in which the boundary changes"], "method": "Plane-wave PAW r²SCAN, at a cutoff of 330 eV, with no spin–orbit coupling, zero-point energy or entropy. The periodic cell has 210 sites and one guest for every 1.00 nm² of the boundary, 10.1 Å from its images. Its size is fixed, and its second boundary, whose atoms are held, is 14.2 Å away. The learned potential PET-MAD proposed forms at the boundary from 36 starts. r²SCAN relaxed 4 of those forms, mostly the likeliest to be lowest. The perfect crystal, in a cell of 81 sites, was searched likewise. Throughout, the perfect crystal included, the guest replaces one Si atom. It may prefer another sort of site, which isn't compared here. A guest beside a vacancy wasn't tried, and a large one may lie lower there. Relaxations ran to 0.015 eV/Å, looser than the program's default, on 4 k-points with a Gaussian smearing of 0.25 eV. Each energy is a single point on 19 k-points, at a smearing of 0.15 eV, with a search for lower electronic states, extrapolated to no smearing. In those the program solves a few k-points and interpolates to the rest, which isn't its default, and the search's trials take a coarser mesh. The other cells' meshes are about as dense. The other methods are such single points on r²SCAN's lowest structures, scaled to their own volume of WSi2: PBEsol (330 eV, lengths × 0.9988) and RPBE (330 eV, lengths × 1.011). Neighbours are an element's atoms up to 1.25 times as far as its nearest. A segregation energy is a form's energy less that of the guest's lowest form in the perfect crystal, so a negative one means that the boundary binds it. The perfect crystal's lowest form was also relaxed in r²SCAN in a cell of 432 sites. That changes its lowest energy by -0.09 eV in r²SCAN, +0.00 eV in PBEsol and +0.02 eV in RPBE, and the segregation energies count from there. Whether the guest would dissolve or precipitate isn't tested.", "known_errors": "In our tests on 6 cases in conducting compounds, twice the area moved the lowest segregation energy by 0.03 eV on average (3% of the mean size, and at most 0.05 eV), and the change in the work of separation by 0.02 eV on average (2% of the mean size, and at most 0.03 eV). Harder searches on other potentials found a form over 0.05 eV lower, in the bulk or at the boundary, in 1 of 20 random cases, and on the faces in 1 of 20. The wider cells were of NiAl, RuAl and TiN, the searches were in those, ZrN and TaN, and neither had a silicide or an antisite. In MoSi2 and WSi2 a defect's energy can converge slowly with the cell's size. So a weak binding's sign may differ at a lower coverage. ", "lab_check": "Too few measurements could be compared to pass or fail our segregation energies in conducting compounds. Against the only one, a loosely measured free energy in NiAl, r²SCAN bound the guest too strongly, by 438% of the measured size.", "clean_boundary": {"method": "r²SCAN", "crystal": "C11b", "disorientation_deg": 78.16, "energy_J_m2": 0.89, "excess_volume_A": 0.03, "work_of_separation_J_m2": 4.23, "roomiest_hole_radius_A": 1.75, "roomiest_hole_radius_in_the_bulk_A": 1.74, "repeat_in_coincidence_cells": 1, "found_by": "A search of 1,704 trials on interatomic potentials, ranked by the learned PET-MAD, varied the grains' slide, the boundary's number of atoms and its repeat, at the crystal's composition. r²SCAN relaxed the lowest candidates, and this is the lowest of those that ended soundly, or the simplest that ties with it."}, "in_the_perfect_crystal": [{"form": "in place of Si", "r²SCAN": {"site_without_the_guest": {"neighbours": "9 Si at a mean 2.88 Å and 5 W at a mean 2.61 Å", "Voronoi_volume_A3": 13.4}, "guest_to_neighbours_A": {"W": [2.57, 2.57, 2.57, 2.57, 2.61], "Si": [2.63, 2.7, 2.7, 2.7, 2.7, 3.22, 3.22, 3.22, 3.22]}, "guest_Voronoi_volume_A3": 13.7, "largest_move_of_the_host_A": 0.08, "guest_Bader_charge_e": -0.9}}], "at_the_boundary": [{"form": "in place of Si, on the plane", "such_places_per_nm2": 5.02, "r²SCAN": {"site_without_the_guest": {"neighbours": "6 Si at a mean 2.82 Å and 6 W at a mean 2.62 Å", "Voronoi_volume_A3": 13.5}, "guest_to_neighbours_A": {"W": [2.49, 2.49, 2.56, 2.57, 2.85, 2.85], "Si": [2.54, 2.71, 2.72, 2.72, 3.17]}, "guest_Voronoi_volume_A3": 13.8, "largest_move_of_the_host_A": 0.1, "guest_Bader_charge_e": -0.91, "segregation_energy_eV": -0.74}}, {"form": "in place of Si, on the plane", "such_places_per_nm2": 5.02, "r²SCAN": {"site_without_the_guest": {"neighbours": "4 W at a mean 2.62 Å and 10 Si at a mean 2.86 Å", "Voronoi_volume_A3": 13.6}, "guest_to_neighbours_A": {"Si": [2.54, 2.54, 2.74, 2.74, 2.74, 2.74], "W": [2.56, 2.56, 2.74, 2.74]}, "guest_Voronoi_volume_A3": 14.1, "largest_move_of_the_host_A": 0.09, "guest_Bader_charge_e": -0.96, "segregation_energy_eV": -0.73}}, {"form": "in place of Si, 2.0 Å from the plane", "such_places_per_nm2": 10.05, "r²SCAN": {"site_without_the_guest": {"neighbours": "9 Si at a mean 2.89 Å and 5 W at a mean 2.62 Å", "Voronoi_volume_A3": 13.5}, "guest_to_neighbours_A": {"W": [2.52, 2.52, 2.6, 2.6, 2.66], "Si": [2.61, 2.69, 2.69, 2.73, 2.73, 3.18, 3.22, 3.22]}, "guest_Voronoi_volume_A3": 13.7, "largest_move_of_the_host_A": 0.09, "guest_Bader_charge_e": -0.88, "segregation_energy_eV": -0.51}}, {"form": "in place of Si, 2.0 Å from the plane", "such_places_per_nm2": 10.05, "r²SCAN": {"site_without_the_guest": {"neighbours": "9 Si at a mean 2.88 Å and 5 W at a mean 2.61 Å", "Voronoi_volume_A3": 13.5}, "guest_to_neighbours_A": {"W": [2.57, 2.57, 2.58, 2.58, 2.63], "Si": [2.66, 2.71, 2.71, 2.72, 2.72, 3.22, 3.22, 3.22, 3.22]}, "guest_Voronoi_volume_A3": 13.8, "largest_move_of_the_host_A": 0.12, "guest_Bader_charge_e": -0.89, "segregation_energy_eV": -0.28}}], "lowest_form": {"segregation_energy_eV": {"r²SCAN": -0.74, "PBEsol": -0.81, "RPBE": -0.85}, "agreement": "The methods agree on the sign. In r²SCAN, PBEsol and RPBE the boundary binds the guest. They span 0.11 eV, or 13% of the largest."}, "cohesion": {"method": "The cell is parted at the weakest cut that was found for the clean boundary (others may be as weak) by 13 Å of vacuum, with a dipole correction, and relaxed. The change in the work of separation is the guest's energy on the faces less that in its lowest form at the boundary (Rice and Wang's measure), so a positive one strengthens it and a negative one embrittles it. This is ideal brittle parting, with no plasticity, and it matters only as far as the guest gathers there. r²SCAN relaxed 4 of the potential's forms on the faces.", "lab_check": "Too few measurements could be compared to pass or fail our changes to cohesion in conducting compounds. r²SCAN had the right sign for 0 of 2 guests that mechanical tests find to strengthen NiAl's boundaries, or for 2 of 2 with the guest left where the cut finds it. No other compound was checked.", "with_the_guest_in_its_lowest_form_on_or_just_under_either_face": {"form": "1.5 Å beyond the outermost plane of a face that ends in Si and W, with one Si site left empty 1.9 Å away", "r²SCAN": {"site_without_the_guest": {"neighbours": "4 W at a mean 2.62 Å and 5 Si at a mean 2.90 Å"}, "guest_off_that_site_A": 1.87, "guest_to_neighbours_A": {"W": [2.35, 2.35]}, "largest_move_of_the_host_A": 0.2, "guest_Bader_charge_e": -0.81, "change_in_work_function_eV": 0.17, "segregation_energy_eV": -3.85}, "change_in_work_of_separation_eV_per_guest": {"r²SCAN": -3.12, "PBEsol": -2.35, "RPBE": -2.76}, "at_this_coverage": {"r²SCAN": {"J_m2": -0.5, "percent_of_the_clean_work": -11.9}}, "agreement": "The methods agree on the sign. In r²SCAN, PBEsol and RPBE it lowers the work of separation of the boundary. They span 0.77 eV, or 25% of the largest."}, "with_the_guest_left_where_that_cut_finds_it": "the same form"}, "structure": {"about": "The lowest form at the boundary, relaxed in r²SCAN, in Å, from the guest outwards. The boundary is normal to z.", "cell": [[8.029, -6.199, 0.0], [8.029, 6.199, 0.0], [0.0, 0.0, 28.349]], "atoms": "S 0.00 0.00 0.00; W -1.57 -1.92 -0.15; W 1.58 -1.92 -0.15; Si 0.00 -1.59 1.98; W -1.59 0.50 1.95; W 1.60 0.50 1.95; Si -1.63 2.17 -0.17; Si 1.63 2.17 -0.17; Si 0.00 -1.53 -2.25; W -1.64 0.51 -2.27; W 1.64 0.51 -2.27; Si 0.00 2.55 1.89; Si -3.21 0.07 -0.17; Si 3.21 0.07 -0.17; Si 0.00 2.51 -2.18; Si 0.00 -4.01 -0.16; Si -3.21 -1.55 1.88; Si 3.22 -1.55 1.88; Si 0.00 0.92 3.93; Si -3.22 -1.55 -2.20; Si 3.22 -1.55 -2.20; W 0.00 4.20 -0.15; Si 0.00 0.92 -4.23; Si -1.61 -3.64 1.87; Si 1.61 -3.64 1.87; Si -1.61 -1.15 3.94; Si 1.62 -1.15 3.94; Si -3.20 2.55 1.88; Si 3.21 2.55 1.88; Si -1.60 -3.62 -2.18; Si 1.60 -3.62 -2.18; Si -3.21 2.56 -2.20; Si 3.22 2.56 -2.20; Si -1.61 -1.15 -4.25; Si 1.62 -1.15 -4.25; W 0.00 -3.22 3.92; Si -3.22 0.93 3.92; Si 3.22 0.93 3.92; W -1.61 2.98 3.91; W 1.61 2.98 3.91; W -4.81 0.51 1.90; W -4.80 -1.99 -0.15; W 4.82 0.51 1.90; W 4.81 -1.99 -0.15; Si -1.61 4.64 1.88; Si 1.61 4.64 1.88; Si -4.80 2.16 -0.15; Si 4.81 2.16 -0.15; W 0.00 -3.20 -4.22; W -4.83 0.51 -2.20; W 4.84 0.51 -2.20; Si -1.60 4.64 -2.19; Si 1.60 4.64 -2.19; Si -3.21 0.92 -4.22; Si 3.21 0.92 -4.22; W -1.60 2.99 -4.22; W 1.60 2.99 -4.22; W -3.21 -3.21 3.91; W 3.21 -3.21 3.91; W 0.00 -0.72 5.95; W 0.00 -5.69 1.88; W 0.00 -5.69 -2.21; W -3.21 -3.21 -4.22; W 3.21 -3.21 -4.21; Si -1.61 1.34 5.95; W 0.00 -0.72 -6.26; Si 1.61 1.34 5.95; Si -4.82 -1.16 3.92; Si 4.82 -1.16 3.92; Si 0.00 5.04 3.91; Si -6.42 0.04 -0.16; Si 6.43 0.04 -0.16; Si -4.82 -1.15 -4.22; Si 4.83 -1.15 -4.22; Si 0.00 5.04 -4.22; Si -1.61 1.34 -6.25; Si 1.61 1.34 -6.25; Si -1.60 -2.78 5.93; Si 1.61 -2.78 5.93; W -3.22 -0.72 5.94; W 3.22 -0.72 5.94; Si 0.00 3.42 5.92; Si -1.60 -2.78 -6.23; Si 1.61 -2.78 -6.23; W -3.22 -0.72 -6.25; W 3.22 -0.72 -6.25; Si 0.00 3.42 -6.23; Si -3.21 3.42 5.92; Si 3.21 3.42 5.92; Si -6.42 0.93 3.90; Si 6.42 0.93 3.90; Si 0.00 -4.87 5.94; Si -6.43 0.93 -4.21; Si 6.43 0.93 -4.21; Si -4.82 1.34 5.94; Si 4.82 1.34 5.94; Si -3.21 3.42 -6.23; Si 3.21 3.42 -6.23; Si 0.00 -4.86 -6.25; Si -4.82 1.34 -6.25; Si 4.82 1.34 -6.25; Si -1.61 -0.29 7.95; Si 1.61 -0.29 7.95; W 0.00 1.77 7.95; Si 0.00 -2.37 7.97; Si -1.61 -0.29 -8.26; Si 1.61 -0.29 -8.26; W 0.00 1.77 -8.26; Si 0.00 -2.37 -8.27; W -3.21 1.77 7.95; W 3.21 1.77 7.95; W -6.42 -0.72 5.93; W 6.43 -0.72 5.93; Si -3.21 -2.37 7.97; Si 3.21 -2.37 7.97; Si -1.60 3.83 7.96; Si 1.61 3.83 7.96; W -6.42 -0.72 -6.24; W 6.43 -0.72 -6.24; W -3.21 1.77 -8.26; W 3.21 1.77 -8.26; Si -3.21 -2.37 -8.27; Si 3.22 -2.37 -8.27; W -1.60 -4.43 7.95; W 1.61 -4.43 7.95; Si -1.60 3.83 -8.27; Si 1.61 3.83 -8.27; Si -4.82 -0.29 7.95; Si 4.82 -0.29 7.95; W -1.60 -4.43 -8.26; W 1.61 -4.43 -8.26; Si -4.82 -0.29 -8.25; Si 4.82 -0.29 -8.25; Si 0.00 5.91 7.94; Si 0.00 0.12 9.98; Si 0.00 5.91 -8.25; Si 0.00 0.12 -10.29; W -1.60 -1.94 9.98; W 1.61 -1.94 9.98; Si -1.60 2.20 9.96; Si 1.61 2.20 9.96; Si -3.21 0.12 9.98; Si 3.21 0.12 9.98; W -1.60 -1.93 -10.29; W 1.61 -1.93 -10.29; Si -1.60 2.21 -10.27; Si 1.61 2.21 -10.27; Si 0.00 -3.99 9.96; Si -3.21 0.12 -10.29; Si 3.21 0.12 -10.29; W 0.00 4.26 9.97; Si 0.00 -3.99 -10.27; W 0.00 4.27 -10.28; W -4.82 -1.94 9.97; W 4.82 -1.94 9.97; Si -4.82 2.20 9.96; Si 4.82 2.20 9.96; W -4.82 -1.93 -10.28; W 4.82 -1.93 -10.28; Si -4.82 2.21 -10.27; Si 4.82 2.21 -10.27; Si -6.42 0.12 9.98; Si 6.43 0.12 9.98; Si 0.00 -1.51 12.00; W -1.60 0.55 11.98; W 1.61 0.55 11.98; Si -6.42 0.12 -10.29; Si 6.43 0.12 -10.29; Si 0.00 2.61 11.99; Si 0.00 -1.51 -12.31; W -1.60 0.55 -12.29; W 1.61 0.55 -12.29; Si -3.21 -1.51 12.00; Si 3.21 -1.51 12.00; Si 0.00 2.61 -12.30; Si -1.60 -3.59 12.00; Si 1.61 -3.59 12.00; Si -3.21 2.61 12.00; Si 3.21 2.61 12.00; Si -3.21 -1.51 -12.31; Si 3.21 -1.51 -12.31; Si -1.60 -3.59 -12.30; Si 1.61 -3.59 -12.30; W -4.82 0.55 11.98; W 4.82 0.55 11.98; Si -3.21 2.61 -12.30; Si 3.21 2.61 -12.30; Si -1.60 4.69 12.00; Si 1.61 4.69 12.00; W -4.82 0.55 -12.29; W 4.82 0.55 -12.29; W 0.00 -5.65 11.98; Si -1.60 4.69 -12.31; Si 1.61 4.69 -12.31; W 0.00 -5.65 -12.29; Si 0.00 1.01 14.02; Si -1.60 -1.12 14.02; Si 1.61 -1.12 14.02; W 0.00 -3.16 14.02; Si -3.21 1.01 14.02; Si 3.21 1.01 14.02; W -1.60 3.04 14.02; W 1.61 3.04 14.02; W -3.21 -3.16 14.02; W 3.21 -3.16 14.02; Si -4.82 -1.12 14.02; Si 4.82 -1.12 14.02; Si 0.00 5.08 14.02; Si -6.42 1.01 14.02; Si 6.43 1.01 14.02"}, "run_times": ["relaxations with the learned potential PET-MAD, which propose the guest's sites, 3 runs (81 to 210 atoms): 53 to 358 s each on 16 vCPUs (AMD EPYC).", "r²SCAN relaxation, 15 runs (81 to 210 atoms): 20 to 1,031 s each on 8 vCPUs (AMD EPYC, Intel Xeon).", "r²SCAN single point, with a search for lower electronic states, in the DFT code, 4 runs (81 atoms): 194 to 256 s each on 8 vCPUs (AMD EPYC).", "PBEsol stresses of the perfect crystal, for its lattice, in the DFT code (3 atoms): 22 s on 16 vCPUs (AMD EPYC).", "PBEsol single point, with a search for lower electronic states, in the DFT code, 4 runs (81 atoms): 87 to 126 s each on 8 vCPUs (AMD EPYC, Intel Xeon).", "RPBE stresses of the perfect crystal, for its lattice, in the DFT code (3 atoms): 25 s on 16 vCPUs (AMD EPYC).", "RPBE single point, with a search for lower electronic states, in the DFT code, 4 runs (81 atoms): 96 to 165 s each on 8 vCPUs (AMD EPYC).", "r²SCAN single point, with a search for lower electronic states, in the DFT code, 5 runs (210 atoms): 664 to 808 s each on 16 vCPUs (AMD EPYC, Intel Xeon).", "PBEsol single point, with a search for lower electronic states, in the DFT code (210 atoms): 444 s on 16 vCPUs (AMD EPYC).", "PBEsol single point, with a search for lower electronic states, in the DFT code, 3 runs (210 atoms): 21 to 36 s each on one H200.", "RPBE single point, with a search for lower electronic states, in the DFT code (210 atoms): 602 s on 16 vCPUs (AMD EPYC).", "RPBE single point, with a search for lower electronic states, in the DFT code, 3 runs (210 atoms): 19 to 38 s each on one H200.", "r²SCAN single point, with a search for lower electronic states, in the DFT code, 2 runs (210 atoms): 44 to 60 s each on one H200.", "r²SCAN relaxation (432 atoms): 15 s on one H100.", "r²SCAN single point, with a search for lower electronic states, in the DFT code, 2 runs (432 atoms): 42 to 51 s each on one H100.", "PBEsol single point, with a search for lower electronic states, in the DFT code, 2 runs (432 atoms): 29 to 30 s each on one H100.", "RPBE single point, with a search for lower electronic states, in the DFT code, 2 runs (432 atoms): 23 to 31 s each on one H100."]}